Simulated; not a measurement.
{"property": "core-level binding energies and their shifts (XPS)", "surface": "bare Al(111)", "species": "Cl (chlorine atom), adsorbed whole. It is bonded to 1 Al of the surface.", "structure_from": "r²SCAN+rVV10 in our DFT code relaxed it, after a search with a learned potential. It's the lowest structure found in which the adsorbate stays whole, and its reactions, which may lead lower, weren't searched for. In that functional it lies at -3.62 eV from the clean slab and the free adsorbate.", "series": ["Core levels after adsorption of single atoms on bare Al(111), changing the element", "Core levels after adsorption of Cl on the close-packed faces of bare metals, changing the metal"], "slab": "The slab was cut from the bulk crystal, with 4 atomic layers. The lowest 2 are held at the bulk's places. Here its cell has 64 Al and Cl in all, on 1.10 nm², which makes 0.91 of the added species per nm².", "definition": "A binding energy is the energy that takes one electron out of that atom's core shell, with the other electrons relaxed and the nuclei held, as in the main line of an X-ray photoelectron spectrum (XPS). It counts from the Fermi level. For a shift from a gas, the clean face's work function is added. A shift is this line less the other, so that a positive one is a higher binding energy. Its initial-state part is the change in the depth of the shell's Kohn–Sham level without a hole, and its final-state part is the rest, which is negative where the hole is better screened. Satellites, multiplets and vibrations are left out.", "method": "Plane-wave PAW DFT in VASP 6.6.1, in r²SCAN, RPBE and PBEsol, all on that one structure, with a cutoff of 450 eV, real-space projectors, Gaussian smearing of 0.15 eV, a Γ-centred 3×3 mesh, and the Coulomb kernel cut off across the vacuum. The PAW files are Al_GW and Cl_GW. Each energy is the difference of two self-consistent total energies, with and without the hole (ΔSCF). The hole is spherical and has no spin, and the rest of the core is frozen. The runs have no spin. The electron goes to the Fermi level. Our own classical correction, for a charge and its mirror image with the calculated dipole, takes out the repulsion of the hole's periodic images. Charges are Bader's, from critic2, and count the hole's own. They're only a rough guide to a shift, since a hole makes its atom's basin swell, and the border between two atoms of one element moves easily. So a species' gain of Bader electrons overstates what the hole draws from the slab, most of all where its atom is bonded to the surface. A bond here is a distance within about 0.4 Å of the sum of two covalent radii.", "scale": "The calculation gives only differences, so each functional is made to match one measured line of each element, which no shift depends on: Cl 2p3/2 at 207.39 eV in HCl gas (as given by Beach, 1985); Al 2p3/2 at 72.7 eV from the Fermi level in aluminium (as given by Preobrajenski et al., 2021).", "known_errors": "Our lab check was on faces of metals, clean and with atoms or small molecules. r²SCAN missed 19 measured shifts of the substrate's own top atoms by 0.07 eV on average, or 20% of their mean size (RPBE by 0.06 eV and PBEsol by 0.06 eV), and by 0.1 at most, and had the right sign in 15 of the 15 of 0.2 eV or more. It missed 34 binding energies by 0.20 eV on average, or 0.05% (RPBE by 0.26 eV and PBEsol by 0.27 eV), and by 0.7 at most. In a change of those from one species or surface to another it missed by 0.29 eV, or 23% of the changes' mean size. That met our own marks. It had no case like this one, with such a species on this sort of substrate, so these values' errors may be larger. On the molecules by which we chose the PAW files, r²SCAN's shifts differed on average from those of all-electron PySCF, whose whole core relaxes, by 0.09 eV for Cl (3%; 7 molecules; 0.03 eV in the final-state part alone) and 0.15 eV for Al (6%; 6 molecules; 0.09 eV in the final-state part alone). In tests on Al, Cu or Ru, a line moved by 0.02 eV on average and 0.07 at most with the holes twice as far apart, at the same coverage (6 holes, in PBEsol); by 0.01 eV on average and 0.02 at most with a finer k-mesh (6 holes, in PBEsol); by 0.04 eV on average and 0.14 at most with a cutoff of 600 eV and exact projectors (6 holes, in r²SCAN). At the top of a tall species the holes' distance moved one by 0.11 eV. No thicker slab of a metal was tested. No shift of a surface species from a free molecule was checked against measurements, and such a one also has the error of the face's vacuum level. The lines are for this coverage, and include the field of the species in the other cells. In three PBEsol tests outside metals, a quarter of the coverage moved a line by 0.14 to 0.37 eV, or 14 to 27% of the species' change to the vacuum level. A line also depends on its structure: bonds 0.02 Å shorter moved one molecule's Hf 4f by 0.22 eV.", "substrate": {"about": "Its own lines are of a hole in a supercell of 64 atoms of the bulk crystal, at the slab's calculated lattice. The scales' crystals have lattices of their own, so even a pure metal's line can differ a little from the one that sets its scale.", "binding_energy_eV": {"Al 2p3/2": {"r²SCAN": 72.65, "RPBE": 72.64, "PBEsol": 72.64}}, "clean_face's_work_function_eV": {"r²SCAN": 4.07, "RPBE": 3.97, "PBEsol": 4.1}, "work_function_with_the_species_in_r²SCAN_eV": 4.58}, "lines": [{"line": "Cl 2p3/2", "atom": "Cl1", "which_is": "Cl, bonded to Al of the surface", "atoms_like_it_with_itself": 1, "bond_lengths_ang": {"surface Al": [2.19]}, "height_over_the_clean_face's_outermost_heavy_atom_ang": 2.6, "binding_energy_eV": {"r²SCAN": 198.12, "RPBE": 198.16, "PBEsol": 198.2}, "shifts": [{"from": "free HCl's Cl bonded to H", "eV": {"r²SCAN": -5.2, "RPBE": -5.27, "PBEsol": -5.09}, "initial-state_part_in_r²SCAN_eV": -1.53, "final-state_part_in_r²SCAN_eV": -3.67}], "in_r²SCAN": {"bader_charge_without_and_with_the_hole_e": [-0.83, -0.1], "species'_gain_of_bader_electrons_with_the_hole": 0.27, "correction_for_the_hole's_images_already_included_eV": -0.05}}, {"line": "Al 2p3/2", "atom": "Al2", "which_is": "surface Al bonded to 6 Al, and to Cl of the species", "atoms_like_it_with_itself": 1, "bond_lengths_ang": {"Al": [2.86, 2.86, 2.86, 2.86, 2.86, 2.86], "species Cl": [2.19]}, "height_over_the_clean_face's_outermost_heavy_atom_ang": 0.4, "binding_energy_eV": {"r²SCAN": 73.02, "RPBE": 73.03, "PBEsol": 73.02}, "shifts": [{"from": "the substrate's own line", "eV": {"r²SCAN": 0.37, "RPBE": 0.38, "PBEsol": 0.38}, "initial-state_part_in_r²SCAN_eV": 0.3, "final-state_part_in_r²SCAN_eV": 0.07}], "in_r²SCAN": {"bader_charge_without_and_with_the_hole_e": [0.83, -0.37], "correction_for_the_hole's_images_already_included_eV": 0.0}}], "agreement_of_the_functionals": {"shifts_whose_sign_they_agree_on": 2, "shifts_whose_sign_they_disagree_on": 0, "their_mean_span": "0.10 eV, or 3% of the shifts' mean size"}, "clean_face's_top_atoms'_binding_energies_in_r²SCAN_eV": ["Al bonded to 9 Al, 0.0 Å deep: 72.58", "Al bonded to 12 Al, 2.3 Å deep: 72.63"], "structure": {"about": "In Å, with z along the outward normal. The atoms with lines are numbered, and the rest of the species and the slab's nearest atoms follow.", "cell_ang": [[11.281, 0.0, 0.0], [-5.641, 9.77, 0.0], [0.0, 0.0, 20.0]], "atoms": ["Cl1 0.00 0.00 0.00", "Al2 0.00 -0.01 -2.19", "Al -1.41 2.45 -2.58", "Al 1.42 -2.45 -2.58", "Al 2.83 -0.01 -2.58", "Al 1.41 2.45 -2.60", "Al -2.83 -0.01 -2.58", "Al -1.42 -2.45 -2.60", "Al -1.38 0.79 -4.86", "Al 0.01 -1.61 -4.86", "Al 1.39 0.79 -4.86"]}, "run_times": ["the ground state of a slab in VASP, in PBEsol and then RPBE and then r²SCAN (65 atoms): 300 s on 16 vCPUs (AMD EPYC).", "a core hole of a slab in VASP, in PBEsol and then RPBE and then r²SCAN, 2 runs (65 atoms): 294 to 352 s each on 16 vCPUs (Intel Xeon)."]}